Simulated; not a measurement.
{"material": "ZrCuGe", "space_group": "Pnma (62)", "method": "Plane-wave PAW DFT in our DFT code, on a perfect, fully ordered crystal, which may really be disordered, or stable only at another pressure or temperature. The main method, r²SCAN, relaxed it at 0 K within its space group, and searched its primitive cell for a lower electronic or magnetic state. Its Fermi surface is in r²SCAN, PBEsol, LAK (the meta-GGA of Lebeda, Aschebrock and Kümmel), HSE06 and r²SCAN with spin–orbit coupling, all from that structure and any moments, with no further search. Spin–orbit coupling is left out unless it's named. The interpolated bands were cut into sheets at a row of energies, for a thermal mean at 295 K, and Chambers's formula was summed over the electrons' semiclassical orbits on them, without magnetic breakdown. Except in any section on phonons, the scattering isn't calculated. Every state is assumed to have either the same mean free path λ or the same relaxation time, whose size then cancels from the weak-field Hall coefficient. In r²SCAN with spin–orbit coupling the sheets are the program's coarser ones, since the run with the usual ones failed. The Hall tensors for assumed scattering in r²SCAN with spin–orbit coupling, at 295 K, and any bands' parts of them, come instead from further runs, in which our own code summed the weak-field limit of Chambers's formula over the sheets' triangles, with no orbits. Those sheets were cut at the usual accuracy, though in r²SCAN with spin–orbit coupling without the program's optional refinement.", "definitions": "The Hall tensor R is that of E = (R B) × J, and is negative for electrons. Its mean is a third of its trace. The Hall density is 1/|eR|, from that mean, and counts the carriers only for a single round pocket. ρλ is the resistivity times an equal path, and its mean is that of the mean conductivity. The Hall mobility is the size of the mean R over the mean resistivity, so in an anisotropic metal it mixes directions. It's left out where the anisotropy is extreme, or puts it above the mobility for every choice of axes. The ballistic conductance is per area of the named plane. x lies along a, y in the plane of a and b, and z at right angles to both.", "tests": "Our tests, as shares of a Hall tensor's largest component (or of 0.5e-10 m³/C, if that is more), for assumed scattering: in the main method, finer meshes and sheets moved about 4,000 metals' tensors at 0 K by a median 0.3%, about one in 100 by over 10%, and the worst by 56%. Our own sum over the triangles stands in for the orbits where the usual sheets failed, where ρλ differs over tenfold between directions, or where the tensors at 0 and 295 K lie very far apart. In PBEsol, VASP with BoltzTraP2 repeated 131 cells of up to 8 atoms within a median 2.5% for equal paths and 5% for equal times, though a tenth were over about 20% off, and the worst 73%. The finer settings moved the mean transverse magnetoresistance at 100 T nm by a median 0.3% of itself and up to 20%, where it's over 0.001%. HSE06's k-mesh is twice as coarse as the others', and neither it nor the phonons' meshes were tested.", "lab_check": "Our Hall coefficients missed their lab check, which was fixed beforehand for equal paths. In 15 nonmagnetic compounds at room temperature, two of them silicides and none an aluminide, the main method's differed from the measured ones by a median 59%, with one sign wrong, and 5 of 14 elements' signs were wrong too. For equal times the compounds' differed by 57%, with no sign wrong. With the phonons' own scattering they differed by 39%, with no sign wrong, in the 14 that gave a value. Most of the measurements are of films or were read off figures, and three doubtful ones were left out. Other studies of three of our worst misses, which we looked for only afterwards, differ from those used by up to tenfold and lie nearer to ours, so these figures may overstate our errors up to twofold.", "series": ["Crystals in Pnma with 4 Cu, 4 Ge and 4 X in the primitive cell: Hall coefficients", "Crystals in Pnma with 4 Ge, 4 Zr and 4 X in the primitive cell: Hall coefficients", "Crystals in Pnma with 4 Cu, 4 Zr and 4 X in the primitive cell: Hall coefficients"], "doubts": ["Some of these results are doubtful; see the notes after them."], "with_the_phonons'_scattering": "Its phonons weren't calculated, so its stability is unchecked too.", "Hall_coefficient_at_295_K_for_assumed_scattering_1e-10_m3_C": {"r²SCAN": {"equal_mean_free_paths": {"field along a": 3.46, "field along b": 3.42, "field along c": 1.01, "mean": 2.63}, "equal_relaxation_times": {"field along a": 4.34, "field along b": 3.51, "field along c": 2.98, "mean": 3.61}}, "PBEsol": {"equal_mean_free_paths": {"field along a": 3.81, "field along b": 3.44, "field along c": 1.09, "mean": 2.78}, "equal_relaxation_times": {"field along a": 4.11, "field along b": 3.72, "field along c": 2.9, "mean": 3.58}}, "LAK": {"equal_mean_free_paths": {"field along a": 3.48, "field along b": 3.69, "field along c": 0.897, "mean": 2.69}, "equal_relaxation_times": {"field along a": 4.73, "field along b": 3.66, "field along c": 2.85, "mean": 3.75}}, "HSE06": {"equal_mean_free_paths": {"field along a": 3.21, "field along b": 4.12, "field along c": 0.916, "mean": 2.75}, "equal_relaxation_times": {"field along a": 5.11, "field along b": 4.08, "field along c": 3.27, "mean": 4.15}}, "r²SCAN with spin–orbit coupling": {"equal_mean_free_paths": {"field along a": 3.55, "field along b": 3.45, "field along c": 0.962, "mean": 2.65}, "equal_relaxation_times": {"field along a": 4.51, "field along b": 3.52, "field along c": 2.86, "mean": 3.63}}}, "its_mean_for_equal_paths": {"sign": "All 5 methods with a value have it positive, though they share that assumption.", "range_across_methods_1e-10_m3_C": 0.15, "as_percent_of_their_mean_size": 5.6}, "from_that_mean": {"r²SCAN": {"sign": "as of holes", "Hall_density_1e22_per_cm3": 2.37, "Hall_density_per_atom": 0.383, "Hall_mobility_for_each_nm_of_path_cm2_V_s": 1.32}, "PBEsol": {"sign": "as of holes", "Hall_density_1e22_per_cm3": 2.24, "Hall_density_per_atom": 0.362, "Hall_mobility_for_each_nm_of_path_cm2_V_s": 1.4}, "LAK": {"sign": "as of holes", "Hall_density_1e22_per_cm3": 2.32, "Hall_density_per_atom": 0.374, "Hall_mobility_for_each_nm_of_path_cm2_V_s": 1.35}, "HSE06": {"sign": "as of holes", "Hall_density_1e22_per_cm3": 2.27, "Hall_density_per_atom": 0.366, "Hall_mobility_for_each_nm_of_path_cm2_V_s": 1.35}, "r²SCAN with spin–orbit coupling": {"sign": "as of holes", "Hall_density_1e22_per_cm3": 2.35, "Hall_density_per_atom": 0.379, "Hall_mobility_for_each_nm_of_path_cm2_V_s": 1.32}}, "by_band_in_r²SCAN_for_equal_paths": {"about": "The bands near the Fermi level, upwards in energy, but for those with next to no part. Two that a screw axis sticks together on a face of the zone count as one.", "bands": [{"percent_of_the_conductivity": 54.5, "part_of_the_mean_Hall_coefficient_1e-10_m3_C": 5.43}, {"percent_of_the_conductivity": 45.5, "part_of_the_mean_Hall_coefficient_1e-10_m3_C": -2.8}]}, "magnetoresistance": {"about": "The rise of the resistivity in a field, in % and to no finer than 0.001, for equal paths. It depends only on the field times the path. A mean is over fields and currents along x, y and z. These values have no lab check.", "transverse_mean": {"r²SCAN": {"100 T nm": 1.7, "1000 T nm": 45.0}, "PBEsol": {"100 T nm": 1.7, "1000 T nm": 45.0}, "LAK": {"100 T nm": 1.6, "1000 T nm": 44.0}, "HSE06": {"100 T nm": 1.6, "1000 T nm": 45.0}, "r²SCAN with spin–orbit coupling": {"100 T nm": 2.4, "1000 T nm": 53.0}}, "longitudinal_mean": {"r²SCAN": {"100 T nm": 1.0, "1000 T nm": 27.0}, "PBEsol": {"100 T nm": 1.1, "1000 T nm": 26.0}, "LAK": {"100 T nm": 0.99, "1000 T nm": 27.0}, "HSE06": {"100 T nm": 1.0, "1000 T nm": 28.0}, "r²SCAN with spin–orbit coupling": {"100 T nm": 0.97, "1000 T nm": 21.0}}, "in_r²SCAN_at_100_T_nm": {"field along x": {"current along x": 0.62, "current along y": 1.7, "current along z": 2.2}, "field along y": {"current along x": 0.64, "current along y": 1.2, "current along z": 2.2}, "field along z": {"current along x": 1.1, "current along y": 2.2, "current along z": 1.3}}}, "Fermi_surface": {"r²SCAN": {"rho_lambda_1e-16_ohm_m2": {"along a": 14.3, "along b": 24.7, "along c": 25.2, "mean": 20.0}, "mean_speed_1e5_m_s": 3.98, "ballistic_conductance_1e15_S_m2": {"(001)": 0.313, "(100)": 0.456, "(010)": 0.336, "(110)": 0.361, "(101)": 0.422, "(011)": 0.334, "(111)": 0.359}}, "PBEsol": {"rho_lambda_1e-16_ohm_m2": {"along a": 14.0, "along b": 25.8, "along c": 24.7, "mean": 19.9}, "mean_speed_1e5_m_s": 3.61, "ballistic_conductance_1e15_S_m2": {"(001)": 0.315, "(100)": 0.462, "(010)": 0.327, "(110)": 0.357, "(101)": 0.427, "(011)": 0.33, "(111)": 0.357}}, "LAK": {"rho_lambda_1e-16_ohm_m2": {"along a": 14.3, "along b": 24.6, "along c": 25.4, "mean": 20.0}, "mean_speed_1e5_m_s": 4.12, "ballistic_conductance_1e15_S_m2": {"(001)": 0.311, "(100)": 0.455, "(010)": 0.337, "(110)": 0.361, "(101)": 0.421, "(011)": 0.334, "(111)": 0.359}}, "HSE06": {"rho_lambda_1e-16_ohm_m2": {"along a": 14.8, "along b": 24.6, "along c": 25.6, "mean": 20.4}, "mean_speed_1e5_m_s": 4.85, "ballistic_conductance_1e15_S_m2": {"(001)": 0.309, "(100)": 0.441, "(010)": 0.336, "(110)": 0.356, "(101)": 0.411, "(011)": 0.331, "(111)": 0.353}}, "r²SCAN with spin–orbit coupling": {"rho_lambda_1e-16_ohm_m2": {"along a": 14.4, "along b": 24.7, "along c": 25.3, "mean": 20.0}, "mean_speed_1e5_m_s": 3.95, "ballistic_conductance_1e15_S_m2": {"(001)": 0.31, "(100)": 0.452, "(010)": 0.335, "(110)": 0.36, "(101)": 0.42, "(011)": 0.333, "(111)": 0.358}}}, "at_0_K": {"Hall_coefficient_1e-10_m3_C": {"r²SCAN": {"equal_mean_free_paths": {"field along a": 3.32, "field along b": 3.41, "field along c": 0.806, "mean": 2.51}, "equal_relaxation_times": {"field along a": 4.36, "field along b": 3.56, "field along c": 3.13, "mean": 3.68}}}, "largest_change_of_a_component_with_finer_meshes_and_sheets_in_r²SCAN": {"equal_mean_free_paths": {"1e-10_m3_C": 0.009, "percent_of_the_largest_component": 0.3}, "equal_relaxation_times": {"1e-10_m3_C": 0.014, "percent_of_the_largest_component": 0.3}}}, "copper_calculated_likewise": {"Hall_coefficient_at_295_K_1e-10_m3_C": {"with_the_phonons'_scattering": {"r²SCAN": -0.399, "PBEsol": -0.389, "RPBE": -0.477}, "equal_mean_free_paths": {"r²SCAN": -0.357, "PBEsol": -0.358, "LAK": -0.35, "HSE06": -0.375}, "equal_relaxation_times": {"r²SCAN": -0.452, "PBEsol": -0.453, "LAK": -0.444, "HSE06": -0.472}}, "transverse_magnetoresistance_at_100_T_nm_percent": {"r²SCAN": 0.027, "PBEsol": 0.027, "LAK": 0.027, "HSE06": 0.028}}, "structure_in_r²SCAN": {"conventional_cell": {"lengths_A": [6.5631, 3.9926, 7.3787], "angles_deg": [90.0, 90.0, 90.0]}, "primitive_vectors_A": [[6.5631, 0.0, 0.0], [0.0, 3.9926, 0.0], [0.0, 0.0, 7.3787]], "fractional_sites": [["Zr", 0.009, 0.25, 0.1962], ["Zr", 0.491, 0.75, 0.6962], ["Zr", 0.991, 0.75, 0.8038], ["Zr", 0.509, 0.25, 0.3038], ["Cu", 0.1725, 0.25, 0.5781], ["Cu", 0.3275, 0.75, 0.0781], ["Cu", 0.8275, 0.75, 0.4219], ["Cu", 0.6725, 0.25, 0.9219], ["Ge", 0.2787, 0.25, 0.9007], ["Ge", 0.2213, 0.75, 0.4007], ["Ge", 0.7213, 0.75, 0.0993], ["Ge", 0.7787, 0.25, 0.5993]]}, "notes_on_the_results": {"doubts": ["In HSE06 the program warned of a possible lower state, with a gap or unpaired spins, though true metals can get that warning too. None was searched for."]}, "run_times": ["r²SCAN relaxation of the crystal, with a search for lower electronic states, in our DFT code (12 atoms): 295 s on 32 vCPUs (AMD EPYC 9755).", "r²SCAN Fermi sheets at 295 K, with their orbits in a magnetic field, in our DFT code (12 atoms): 286 s on 16 vCPUs (Intel Xeon).", "r²SCAN Fermi sheets at 0 K, with their orbits in a magnetic field, in our DFT code, 2 runs (12 atoms): 63 s each on 16 vCPUs (AMD EPYC, Intel Xeon).", "PBEsol Fermi sheets at 295 K, with their orbits in a magnetic field, in our DFT code (12 atoms): 367 s on 16 vCPUs (AMD EPYC 9755).", "LAK Fermi sheets at 295 K, with their orbits in a magnetic field, in our DFT code (12 atoms): 119 s on 16 vCPUs (AMD EPYC).", "HSE06 Fermi sheets at 295 K, with their orbits in a magnetic field, in our DFT code (12 atoms): 190 s on 16 vCPUs (AMD EPYC).", "r²SCAN with spin–orbit coupling Fermi sheets at 295 K, with their orbits in a magnetic field, in our DFT code, in which at least one calculation stopped for want of memory: 324 s on 16 vCPUs (Intel Xeon).", "r²SCAN with spin–orbit coupling Fermi sheets at 295 K, with their orbits in a magnetic field, in our DFT code (12 atoms): 169 s on 16 vCPUs (AMD EPYC 9755).", "r²SCAN with spin–orbit coupling Fermi sheets at 295 K, for the sum over their triangles, in our DFT code (12 atoms): 216 s on 16 vCPUs (Intel Xeon)."]}